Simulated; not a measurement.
{"formula": "V6MoRu5", "space_group": "Cmmm", "property": "Mössbauer parameters", "of": {"nucleus": "99Ru"}, "method": {"name": "r²SCAN", "program": "dft", "known_error": "In our tests its isomer shifts missed 11 measured ones by 0.06 mm/s on average, of a range of 1.9."}, "notes": ["The parameters are for atoms at rest. Velocities are for the γ ray of 89.4 keV. The coupling is eQVzz, for the excited level's tabulated quadrupole moment Q of +231 mb (Stone, IAEA, INDC(NDS)-0833, 2021). A site's number counts its element's sites in the structure's order.", "The hyperfine field rests on the calculated magnetic order, leaves out its orbital and dipolar parts, which can be as large, and isn't given as a value. In our tests on two oxides, with parallel spins, it was 0.9 and 2.9 times the measured one.", "The isomer shift is against Ru metal, from the density at the nucleus by a straight line that is fitted to the measured shifts of 11 sites. Four of those are complex ions, which we calculated in salts of our own choice. We haven't compared this nucleus's calculated couplings with measured ones.", "The gradients are those of the magnetic state, whose order, uneven filling of the orbitals or slight distortion can give a site a gradient or an asymmetry that the structure's symmetry forbids.", "The remaining notes are on the crystal's structure and ground state.", "r²SCAN can give a metal moments that are too large, or that the real one lacks, and can choose the wrong order."], "values": {"sites": {"Ru1": {"isomer_shift_mm_per_s": 0.12, "quadrupole_coupling_mm_per_s": -0.49, "Vzz_1e21_V_per_m2": -6.27, "asymmetry": 0.03, "Vzz_axis": "along c", "contact_hyperfine_field_T": null}, "Ru2": {"isomer_shift_mm_per_s": 0.11, "quadrupole_coupling_mm_per_s": 0.25, "Vzz_1e21_V_per_m2": 3.29, "asymmetry": 0.02, "Vzz_axis": "along c", "contact_hyperfine_field_T": null}, "Ru3": {"isomer_shift_mm_per_s": 0.04, "quadrupole_coupling_mm_per_s": 0.07, "Vzz_1e21_V_per_m2": 0.89, "asymmetry": 0.11, "Vzz_axis": "along c", "contact_hyperfine_field_T": null}}, "mean_isomer_shift_mm_per_s": 0.09}, "structure": {"cell": {"a": 4.241, "b": 12.755, "c": 6.004}, "sites": [["V", "4k", 0, 0, 0.2483], ["V", "8n", 0, 0.3354, 0.2488], ["Mo", "2b", 0.5, 0, 0], ["Ru", "2c", 0.5, 0, 0.5], ["Ru", "4i", 0, 0.1696, 0], ["Ru", "4j", 0, 0.1682, 0.5]], "relaxed_in": "r²SCAN", "starting_structure": "a calculated one from the Alexandria database"}, "ground_state": {"method": "r²SCAN", "program": "dft", "energy_above_hull_meV_per_atom": 7, "magnetic_order": "ferromagnetic"}, "notes_on_the_results": {"notes": ["At Ru1 the calculation gives a contact hyperfine field of −3.5 T, counted as positive along the crystal's net spin moment.", "At Ru2 the calculation gives a contact hyperfine field of −4.4 T, counted as positive along the crystal's net spin moment.", "At Ru3, a coarser mesh of k-points changes the quadrupole coupling by 0.01 mm/s.", "At Ru3 the calculation gives a contact hyperfine field of −4.1 T, counted as positive along the crystal's net spin moment.", "By Löwdin's projections, Ru1's d orbitals hold 7.33 electrons, and dxy + dx²−y² − (dxz + dyz)/2 − dz² is −0.04, with z along the axis of Vzz; Ru2's d orbitals hold 7.32 electrons, and dxy + dx²−y² − (dxz + dyz)/2 − dz² is +0.01, with z along the axis of Vzz; Ru3's d orbitals hold 7.36 electrons, and dxy + dx²−y² − (dxz + dyz)/2 − dz² is +0.02, with z along the axis of Vzz. These counts move charge from anions to cations, so they compare only between sites with like neighbours, and to about 0.03 electron. A positive imbalance makes Vzz more positive, but uneven p orbitals, which aren't counted, often outweigh it."]}, "run_times": {"this_property": ["r²SCAN single point with electric field gradients, 2 runs (12 atoms, spin-polarised): 40 s (540 k-points) and 74 s (1,152 k-points) on 16 vCPUs (AMD EPYC).", "r²SCAN single point (12 atoms, 576 k-points, spin-polarised): 61 s on 16 vCPUs (AMD EPYC).", "Together these used 47 vCPU-minutes."]}}